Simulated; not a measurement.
{"formula": "Cs2MnTe3", "space_group": "Cmcm", "property": "altermagnetism and spin splitting", "method": {"name": "r²SCAN+rVV10", "program": "dft", "known_error": "Its classing of a given order agreed with a second analysis for all 137 antiferromagnets in our tests, so it is as sure as the calculated order and structure."}, "notes": ["These values belong to the calculated collinear order, which may well not be the real one, and another order would have others.", "The values leave out spin–orbit coupling.", "The remaining notes are on the crystal's structure and ground state.", "r²SCAN+rVV10 can give a metal moments that are too large, or that the real one lacks, and can choose the wrong order."], "structure": {"cell": {"a": 14.456, "b": 10.745, "c": 6.306}, "sites": [["Cs", "8g", 0.1453, 0.1624, 0.25], ["Mn", "4c", 0, 0.6075, 0.25], ["Te", "4c", 0, 0.8509, 0.25], ["Te", "8e", 0.3627, 0, 0]], "relaxed_in": "r²SCAN+rVV10", "starting_structure": "a calculated one from the Alexandria database"}, "values": {"is_altermagnet": false, "largest_spin_moment_within_a_sphere_μB": 4.05}, "ground_state": {"method": "r²SCAN+rVV10", "program": "dft", "energy_above_hull_meV_per_atom": 85, "magnetic_order": "antiferromagnetic"}, "notes_on_the_results": {"notes": ["In the calculated order, spins are opposed in all of the Mn–Mn pairs at 3.91 Å. The real crystal's pattern can be another.", "It isn't an altermagnet, since a translation takes one spin's atoms to the other's, which makes the two spins' bands the same at every k-point. None of the orders that were searched is one."]}}